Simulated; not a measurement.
{"formula": "SrCeAg2Br8", "space_group": "P-1", "property": "electric field gradients and quadrupole couplings", "method": {"name": "r²SCAN+rVV10", "program": "dft", "known_error": "In our tests on 74 crystals, 83 quadrupole couplings of various elements lay typically 10% from the measured ones, and within 25% four times in five, though small ones can be far off."}, "notes": ["The gradients are for atoms at rest. Vzz is the tensor's principal value of largest size. A coupling is the size of eQVzz/h, for the isotope's tabulated quadrupole moment Q (Stone, IAEA, INDC(NDS)-0833, 2021). A site's number counts its element's sites in the structure's order.", "Spin–orbit coupling is left out, which can move the gradients at and beside Ce. In our tests it moved some heavy elements' by next to nothing, and Bi's in Bi₂Se₃ by over half.", "The remaining notes are on the crystal's structure and ground state.", "r²SCAN leaves the 4f electron of trivalent Ce at the Fermi level, which can make an insulator a metal. A partly filled 4f shell has several states in r²SCAN, and a calculation can end in one that is up to 0.1 eV per atom above the lowest.", "r²SCAN+rVV10 puts Cu's and Ag's filled d levels too high, so such a compound's gap is typically 1 to 2 eV too narrow, and can close."], "caution": "Some of these results are doubtful; see the notes after them.", "values": {"sites": {"Ag": {"Vzz_1e21_V_per_m2": -8.84, "asymmetry": 0.39}, "Sr": {"Vzz_1e21_V_per_m2": 4.5, "asymmetry": 0.74, "isotope": "87Sr", "quadrupole_coupling_size_MHz": 33.2, "highest_NQR_line_MHz": 5.28}, "Ce": {"Vzz_1e21_V_per_m2": null}, "Br1": {"Vzz_1e21_V_per_m2": 7.07, "asymmetry": 0.96, "Vzz_axis": "at 32° to its shortest bond (to Ce)", "isotope": "79Br", "quadrupole_coupling_size_MHz": 52.8, "highest_NQR_line_MHz": 30.2}, "Br2": {"Vzz_1e21_V_per_m2": -8.03, "asymmetry": 0.77, "Vzz_axis": "at 86° to its shortest bond (to Ce)", "isotope": "79Br", "quadrupole_coupling_size_MHz": 59.9, "highest_NQR_line_MHz": 32.8}, "Br3": {"Vzz_1e21_V_per_m2": -13.1, "asymmetry": 0.95, "Vzz_axis": "at 89° to its shortest bond (to Ag)", "isotope": "79Br", "quadrupole_coupling_size_MHz": 97.7, "highest_NQR_line_MHz": 55.6}, "Br4": {"Vzz_1e21_V_per_m2": 11.7, "asymmetry": 0.97, "Vzz_axis": "towards a neighbouring Ag", "isotope": "79Br", "quadrupole_coupling_size_MHz": 87.7, "highest_NQR_line_MHz": 50.2}}}, "structure": {"cell": {"a": 6.736, "b": 6.874, "c": 8.922, "alpha": 109.04, "beta": 89.92, "gamma": 101.57}, "sites": [["Ag", "2i", 0.5105, 0.7093, 0.192], ["Sr", "1a", 0, 0, 0], ["Ce", "1b", 0, 0, 0.5], ["Br", "2i", 0.0848, 0.7251, 0.201], ["Br", "2i", 0.1272, 0.7671, 0.6705], ["Br", "2i", 0.3848, 0.2418, 0.5167], ["Br", "2i", 0.4227, 0.262, 0.0875]], "relaxed_in": "r²SCAN+rVV10", "starting_structure": "a calculated one from the Alexandria database"}, "ground_state": {"method": "r²SCAN+rVV10", "program": "dft", "energy_above_hull_meV_per_atom": 55, "magnetic_order": "none"}, "notes_on_the_results": {"notes": ["In 10²¹ V/m², Vzz comes out as +7.92 (asymmetry 0.84) at Ce. That isn't given as a value, since the f shell may be partly filled, and this calculation can't be relied on for which of its orbitals are filled.", "By Löwdin's projections, Br2's p orbital along the axis of Vzz holds 1.83 electrons, and the two across it 1.74 each on average; Br3's p orbital along the axis of Vzz holds 1.85 electrons, and the two across it 1.73 each on average; Br4's p orbital along the axis of Vzz holds 1.78 electrons, and the two across it 1.86 each on average. These counts move charge from anions to cations, so they compare only between sites with like neighbours, and to about 0.03 electron. In our tests an imbalance of under 0.2 electron followed the gradient poorly.", "Where the asymmetry is near 1, Vzz's sign and axis say little.", "The remaining notes are on the crystal's structure and ground state.", "Its Ce comes out tetravalent, with no moment, which is doubtful in a compound without N, O, F or Cl: in our tests Ce was trivalent in all 30 such compounds that had a gap and a measured structure, though most of their formulas ask for that. So the real crystal, if it exists, may have moments on Ce, and then a narrower gap or none, whatever the method's usual error."]}, "run_times": {"this_property": ["r²SCAN+rVV10 single point with electric field gradients (12 atoms, 120 k-points): 66 s on 16 vCPUs (Intel Xeon).", "r²SCAN+rVV10 single point (12 atoms, 120 k-points): 52 s on 16 vCPUs (Intel Xeon).", "Together these used 31 vCPU-minutes."]}}